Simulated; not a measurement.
{"step": "SiH4* → SiH3* + H*", "face": "MnP-type RhSi(011)", "about": "Part of a network of reactions for the thermal atomic layer deposition of RhSi on itself. The slab was cut from the crystal at rev-vdW-DF2's lattice (a = 5.570, b = 3.107, c = 6.393 Å), and is 7.0 Å thick, with its lowest 50% of atoms held and Si outermost. In rev-vdW-DF2 it had the lowest surface energy of 38 endings of 9 low-index faces that aren't polar, each in its smallest cell, at chemical potentials midway between those of the film's equilibria with its two neighbouring solids. In rev-vdW-DF2's tests of this slab with Cl, CO and an adatom, a finer k-mesh than the energies' moved an energy of adsorption by up to 0.02 eV (1.2%), and more held layers by 0.05 eV (3.8%), where the percentages are of those energies' mean size. The film is taken to be this form of the crystal, though it may grow in another, or be amorphous.", "method": "Plane-wave PAW DFT in our DFT code. rev-vdW-DF2 made the structures and vibrations, from starts that learned potentials proposed, and r²SCAN+rVV10, optB88-vdW and RPBE are single points on those structures. optB88-vdW is close kin to rev-vdW-DF2, so their agreement shows little, and RPBE has no dispersion, so it binds large fragments too weakly. A star marks what is adsorbed. Each fragment is alone in its cell on a clean face, where a film that grows is crowded and rough. Energies are electronic, with no zero-point energy unless they say so. The slab is Rh48Si48, with its lowest 48 atoms held, in a cell of 1.58 nm² by 25 Å, with a dipole correction. Its k-mesh is 2×2 shifted for structures and 2×2 shifted for energies, which are extrapolated from a Gaussian smearing of 0.2 eV. Each energy had a search for lower electronic states. rev-vdW-DF2's also tested for a magnet, and the other methods have spin only where it found one. Wavenumbers are with the slab held still, so by the reduced mass the stretch of a bond to one of its atoms is too low, by up to about half where that atom is much the lighter. Reactants and products are each at their lowest found, and apart, from runs that aren't among those timed here. For a metal complex that any cycle doses, a whole silane, H2, O2, O3 and N2O, that is only among the forms in which it lands from the gas. Free molecules and solids were relaxed in rev-vdW-DF2 too, in cells and meshes of their own, and each method has one cutoff for them and the slab. Atoms count as bonded within 1.22 times the sum of their covalent radii plus 0.1 Å, and hollows of different stacking aren't told apart.", "search": "The learned potential PET-MAD began 18 scans and 40 guesses with the bonds half made, and refined the lowest, which it also tried at 24 other places. Another learned potential climbed from 32 copies of the lowest tops. DFT tried 3 of the lowest paths, and a lower one may exist. Moves between sites and conformers are taken to be faster than the step. One calculator jumped between all these structures, which is the likely cause of any warning on its trajectory's energy.", "known_errors": ["Against 15 barriers of small molecules on Ru, Rh, Ir and NiAl, derived from measurements (three are those of functionals that match molecular beams, one of them RPBE), the mean absolute error was 0.41 eV (46% of the mean size) in rev-vdW-DF2, 0.50 (55%) in r²SCAN+rVV10, 0.35 (39%) in optB88-vdW and 0.16 (18%) in RPBE. On average rev-vdW-DF2 put the 7 from the gas 0.56 eV (77%) too low, the 5 splittings on the surface 0.29 eV (31%) too low and the 3 recombinations 0.28 eV (22%) too high. In rev-vdW-DF2, 29 differences between them of over 0.2 eV (0.87 on average) were 58% off, and 86% had the right sign. So rev-vdW-DF2 missed our pass mark (0.2 eV and 25%, with differences under 50% off and 85% right in sign). RPBE met it. Trends between faces are barely tested. No measured case had a halogen, a precursor or a large ligand, or was on Mo or a silicide.", "A random 162 steps were searched again on PET-MAD alone, about three times as hard and from another seed. In rev-vdW-DF2 its top was over 0.1 eV lower (about 14% of a typical barrier) in 24, and that much higher in 11. Only 10 of the lower ones were converged saddles that lead to the products, and those were at most 0.5 eV lower.", "As a test of the program alone, VASP made r²SCAN+rVV10 single points on the same structures for 1099 steps of smaller fragments without spin. Its barriers differed from our DFT code's by a mean 0.004 eV (0.6% of their mean size), and by at most 0.03."], "outcome": "The top is a saddle that was converged on DFT's forces, with a negative curvature along its mode. DFT relaxations from its two sides gave the structures before and after it. Those could stop at 0.05 eV/Å, so either may be a shelf and no true minimum.", "top_above_the_reactants_eV": {"rev-vdW-DF2": 0.09, "r²SCAN+rVV10": 0.12, "optB88-vdW": 0.05, "RPBE": 0.05, "range": "0.07 eV, of values near zero (0.07 eV without RPBE)"}, "top_above_the_free_molecule_eV": {"rev-vdW-DF2": -0.33, "r²SCAN+rVV10": -0.38, "optB88-vdW": -0.32, "RPBE": 0.19, "range": "0.57 eV, 187% of their mean size (0.06 eV without RPBE)", "signs": "differ, but only by RPBE's"}, "reaction_energy_eV": {"rev-vdW-DF2": -1.01, "r²SCAN+rVV10": -1.13, "optB88-vdW": -0.97, "RPBE": -0.95, "range": "0.18 eV, 18% of their mean size (0.16 eV without RPBE)", "signs": "agree"}, "rates": {"about": "By transition-state theory, at kT/h over the highest in free energy of the top and the two sides, with no tunnelling, diffusion or count of equivalent paths. Where two fragments meet, a constant is per site, and is to be multiplied by both coverages. The adsorbate's atoms vibrate harmonically on a rigid slab, with imaginary modes and those under 50 cm⁻¹ raised to that, which understates the entropy of what is loosely bound.", "°C": [200, 300, 400], "forward": {"rev-vdW-DF2_zero_point_change_to_the_top_eV": -0.01, "rev-vdW-DF2_prefactor_over_the_top_at_300_°C_per_s": "1.0e+13", "log10_rate_constant_per_s": {"rev-vdW-DF2": [12.1, 12.3, 12.4], "r²SCAN+rVV10": [11.8, 12.0, 12.2], "optB88-vdW": [12.5, 12.6, 12.7], "RPBE": [12.5, 12.6, 12.7], "range": [0.7, 0.6, 0.5], "range_without_RPBE": [0.7, 0.6, 0.5]}}, "backward": {"rev-vdW-DF2_zero_point_change_to_the_top_eV": 0.0, "rev-vdW-DF2_prefactor_over_the_top_at_300_°C_per_s": "7.0e+13", "log10_rate_constant_per_s": {"rev-vdW-DF2": [2.1, 4.2, 5.7], "r²SCAN+rVV10": [0.5, 2.9, 4.6], "optB88-vdW": [2.9, 4.9, 6.2], "RPBE": [3.2, 5.1, 6.4], "range": [2.7, 2.2, 1.8], "range_without_RPBE": [2.4, 2.0, 1.6]}}, "from_the_gas": {"about": "Of an ideal gas that is trapped at every collision, and then either leaves or takes this step, on 15 sites a nm².", "collisions_per_site_and_s_at_10_Pa": [14000.0, 13000.0, 12000.0], "log10_chance_per_collision": {"rev-vdW-DF2": [0.0, -0.1, -0.2], "r²SCAN+rVV10": [0.0, 0.0, -0.1], "optB88-vdW": [-0.1, -0.1, -0.2], "RPBE": [-4.5, -4.0, -3.6], "range": [4.5, 4.0, 3.5], "range_without_RPBE": [0.1, 0.1, 0.1]}}}, "in_rev-vdW-DF2": {"apart": {"SiH4*": "Si to 1 Rh; H to 1 Rh", "H*": "H to 1 Si", "SiH3*": "Si to 2 Rh; H to 1 Rh"}, "along_the_path": {"before": {"eV_against_the_top_on_the_structures_mesh": -0.02, "parting_Si1–H5_Å": 1.54, "bonded": "H to 1 Rh"}, "top": {"eV_against_the_top_on_the_structures_mesh": 0.0, "parting_Si1–H5_Å": 1.6, "bonded": "Si to 1 Rh; H to 1 Rh"}, "after": {"eV_against_the_top_on_the_structures_mesh": -0.42, "parting_Si1–H5_Å": 2.48, "bonded": "Si to 1 Rh and 1 Si; H to 1 Si; H to 2 Rh"}}, "at_the_top": {"bonds_to_the_slab_Å": {"Si1–Rh(s)": [2.85], "H5–Rh(s)": [1.76]}, "own_bonds_Å": {"Si1–H2": 1.49, "Si1–H3": 1.49, "Si1–H4": 1.5, "Si1–H5": 1.6}, "bader_charge_e": 0.02, "bader_charges_e": {"Si1": 2.5, "H2": -0.66, "H3": -0.65, "H4": -0.64, "H5": -0.54}, "work_function_eV": {"clean": 4.84, "with_it": 4.71}, "d_band_centre_of_the_bonded_atoms_when_clean_eV": -2.08, "largest_move_of_a_slab_atom_Å": 0.21, "wavenumbers_cm-1": "74i 53 68 130 239 485 653 832 893 920 1166 1603 2132 2151 2177", "structure_Å": "Si1 0.00 0.00 2.38; H2 -1.31 0.64 2.70; H3 -0.12 -1.48 2.40; H4 0.99 0.46 3.41; H5 0.89 0.36 1.11; Rh(s) 0.01 0.86 -0.33"}}, "notes": ["In RPBE the reactant lies above the free molecule at this structure, so that method's rates here mean little."], "run_times": ["a search for a fragment's poses with the learned potential PET-MAD (101 atoms): 139 s on 16 vCPUs (AMD EPYC).", "a search for a step's saddles with the learned potential PET-MAD (101 atoms): 1,566 s on 16 vCPUs (AMD EPYC).", "rev-vdW-DF2 search for a saddle and its ends in our DFT code, with the learned potential PET-MAD choosing the steps, 2 runs (101 atoms): 677 to 738 s each on 16 vCPUs (AMD EPYC).", "rev-vdW-DF2 relaxation of a slab in our DFT code (96 atoms): 34 s on 16 vCPUs (AMD EPYC).", "rev-vdW-DF2 single point on a slab in our DFT code, with a search for lower electronic states, 3 runs (96 to 101 atoms): 30 to 260 s each on 16 vCPUs (AMD EPYC).", "r²SCAN+rVV10 single point on a slab in our DFT code, with a search for lower electronic states, 2 runs (96 to 101 atoms): 129 to 138 s each on 16 vCPUs (AMD EPYC).", "optB88-vdW single point on a slab in our DFT code, with a search for lower electronic states, 2 runs (96 to 101 atoms): 26 to 37 s each on 16 vCPUs (AMD EPYC).", "RPBE single point on a slab in our DFT code, with a search for lower electronic states, 2 runs (96 to 101 atoms): 19 to 26 s each on 16 vCPUs (AMD EPYC).", "searches for saddles and their ends with a learned potential, and not DFT (101 atoms): 25 s on one shared H100.", "rev-vdW-DF2 force constants of an adsorbate by finite differences in our DFT code (101 atoms): 606 s on 16 vCPUs (AMD EPYC)."]}